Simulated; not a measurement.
{"formula": "RhPdGa2", "space_group": "C2/m", "property": "optical response and colour of a metal", "method": {"name": "r²SCAN", "program": "dft", "known_error": "In our tests on 21 metals, its reflectance near 633 nm missed the measured one by 4 percentage points in the median, but by 19 to 28 in copper, TiN and AuAl₂, and in an earlier test by 38 in VN."}, "notes": ["The spectrum is that of independent particles, without local fields or spin–orbit coupling. The free electrons' damping isn't calculated, but taken as 0.1 eV. The transitions between bands are smeared by 0.1 eV, and their lifetimes, which would smooth peaks and dips, are left out.", "A reflectance is a flat surface's at normal incidence, and the colour is that of its mirror reflection in daylight. They and ε are means over polarisations. The film is free-standing and has that mean ε, and the sunlight is AM1.5G. The sphere is far smaller than the wavelength, and a value for a range is a mean over photon energy.", "The lowest plasmon is taken as the first energy at which ε₁ rises through zero with an ε₂ under 2, or under 5 if that zero is sharp. The strongest peak of energy loss can lie far higher. Over 8 eV ε₁ often grazes zero, so the plasmon can be many eV wide, and another zero could have counted. Its energy hasn't been tested against measurement."], "values": {"unscreened_plasma_energy_of_free_electrons_eV": 4.74, "least_unscreened_plasma_energy_over_polarisations_eV": 3.89, "polarisation_of_plasmon_and_onset": "in the direction in which the crystal conducts best", "lowest_plasmon_eV": 18.62, "interband_onset_eV": null, "reflectance_percent": {"450 nm": 46, "550 nm": 51, "633 nm": 52, "650 nm": 53}, "permittivity_at_633_nm": {"ε1": -0.33, "ε2": 18}, "interband_ε2": {"0.5 eV": 68, "0.75 eV": 32, "1 eV": 21, "1.25 eV": 18, "1.5 eV": 20, "2 eV": 18, "3 eV": 11, "5 eV": 7.3}, "plasmonic_quality_−ε1/ε2_at_633_nm": 0.02, "colour_CIELAB": {"L*": 76, "a*": 0, "b*": 5, "C*": 5}, "sunlight_absorbed_by_an_opaque_piece_percent": 42, "daylight_through_a_10_nm_film_percent": 28, "width_of_hyperbolic_range_eV": 0.0, "absorption_of_a_small_sphere_in_water_um2_per_um3": {"400 to 700 nm": 18, "700 to 1350 nm": 6.4}, "mean_interband_ε2_from_800_to_2500_nm": 27}, "structure": {"cell": {"a": 17.683, "b": 2.991, "c": 4.295, "beta": 96.74}, "sites": [["Rh", "4i", 0.0618, 0, 0.2903], ["Pd", "4i", 0.1824, 0, 0.8518], ["Ga", "4i", 0.3156, 0, 0.647], ["Ga", "4i", 0.4405, 0, 0.212]], "relaxed_in": "r²SCAN", "starting_structure": "a calculated one from the Alexandria database"}, "ground_state": {"method": "r²SCAN", "program": "dft", "energy_above_hull_meV_per_atom": 45, "magnetic_order": "none"}, "notes_on_the_results": {"notes": ["The free electrons' plasma energy is 4.74 eV (5.5 at 21° from c, 4.7 along b and 3.9 at 15° from a). The plasmon is given for light polarised in the direction in which the crystal conducts best. That polarisation's ε₁ first rises through zero at 2.73 eV, but with an ε₂ of 11 that is too damped to count as a plasmon. The lowest zero that is sharp, or has little loss, is the plasmon at 18.62 eV.", "Up to 8 eV, the mean ε₂ of the transitions between bands has a local peak of 10 at 5.9 eV. For light polarised in the direction in which the crystal conducts best, the ε₂ of the transitions between bands is already over 1 at 0.3 eV, the lowest energy that is looked at, so no onset is given. A clear window, in which it stays under 1 just above the plasmon, is looked for only where the plasmon lies under 5 eV.", "At 633 nm, by axis, ε is −3.8 + 14i at 24° from c, 1.2 + 13i along b and 1.6 + 26i at 17° from a. Depending on the polarisation, the reflectance runs from 45 to 57%, a contrast of 12 points.", "The absorption of a small sphere of it in water has no strong, clear peak between 0.5 and 5 eV, but rises to 42 μm² per μm³ by 5 eV. The sphere's plasmon needs ε₁ near −3.5 and a small ε₂.", "From 0.97 eV to 3.73 eV, ε₁ is negative for one polarisation and positive for another, and that is the widest of several such stretches. But to count as hyperbolic it has to be larger in size than ε₂ in both, and no such range is 0.05 eV wide. Within that stretch it comes nearest at 1.28 eV, where ε is −17 + 21i at 25° from c and 11 + 24i at 18° from a."]}, "run_times": {"this_property": ["r²SCAN single point with independent-particle optics (8 atoms, 560 k-points, 280-point k-mesh for the optics, 118 bands, k·p interpolation between the k-points): 1.7 min on 4 vCPUs (AMD EPYC)."]}}